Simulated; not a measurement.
{"property": "core-level binding energies and their shifts (XPS)", "surface": "aminated monoclinic HfO₂(001), with 3.8 bridging NH₂ and 3.8 bridging OH per nm²", "species": "What this step leaves on the surface.", "step": "First ligand exchange, on aminated monoclinic HfO₂(001), with 3.8 bridging NH₂ and 3.8 bridging OH per nm²: MoO₂Cl₂ binds at N–H and loses Cl as HCl", "equation": "N–H* + MoO₂Cl₂ → N–MoO₂Cl* + HCl", "notation": "A star marks what is bound to the surface.", "molecules": ["MoO₂Cl₂, dichlorodioxomolybdenum", "HCl, hydrogen chloride"], "structure_from": "r²SCAN+rVV10 in our DFT code relaxed it, after a search with a learned potential. In that functional the step's energy is -0.68 eV, where a negative one is downhill. That doesn't show that the step occurs, and the product may have lower forms.", "series": ["Core levels after a step on several surfaces: MoO₂Cl₂ binds at X–H and loses Cl as HCl, changing the surface"], "slab": "The slab was cut from the bulk crystal, with 4 trilayers, of which the lowest is held. NH₃ was split on it, at places that were sought with the learned potential PET-MAD and ranked in r²SCAN+rVV10. Its back has the same ending, which is held too. Here its cell has 8 N, 66 O, 32 Hf, 23 H, Mo and Cl in all, on 1.06 nm², which makes 0.95 of the added species per nm². The clean face is metastable, as a rearranged form of a slab of 128 atoms lies about 0.5 eV lower in r²SCAN+rVV10.", "definition": "A binding energy is the energy that takes one electron out of that atom's core shell, with the other electrons relaxed and the nuclei held, as in the main line of an X-ray photoelectron spectrum (XPS). It counts from the clean face's vacuum level, with the substrate's own lines held where they are on the clean face, as spectra are aligned in practice. A measured spectrum counts from the sample's Fermi level, and so lies several eV lower, so it's the distances between the lines here, the substrate's included, that compare with one. A shift is this line less the other, so that a positive one is a higher binding energy. Its initial-state part is the change in the depth of the shell's Kohn–Sham level without a hole, and its final-state part is the rest, which is negative where the hole is better screened. Satellites, multiplets and vibrations are left out.", "method": "Plane-wave PAW DFT in VASP 6.6.1, in r²SCAN, HSE06 and PBEsol, all on that one structure, with a cutoff of 450 eV, real-space projectors, Gaussian smearing of 0.05 eV, the Γ point, and the Coulomb kernel cut off across the vacuum. The PAW files are N_GW, O, Hf_sv_GW, H, Mo_sv and Cl_GW. Each energy is the difference of two self-consistent total energies, with and without the hole (ΔSCF). The hole is spherical and has no spin, and the rest of the core is frozen. The runs have no spin. The electron leaves the slab. Our own classical correction turns the thin slab, with a hole in every cell, into a thick solid with one hole. It treats the hole as a charge in a layered dielectric (after Komsa and Pasquarello, Phys. Rev. Lett. 110, 095505, 2013), whose permittivity is the slab's own answer to a field in r²SCAN. With a hole the bands' fillings are held, with few or no empty bands, so VASP's warnings of too few bands and of their order are expected. The energy is minimised until a step gains under 3 meV, or for at most 16 steps (twice, if those still gain over 30), in PBEsol from the ground state's orbitals, and then in each other functional from the last one's. That aims at the state which grows out of the ground state, though where the hole pulls an empty level down, electrons can drift into it. Charges are Bader's, from critic2, and count the hole's own. They're only a rough guide to a shift, since a hole makes its atom's basin swell, and the border between two atoms of one element moves easily. So a species' gain of Bader electrons overstates what the hole draws from the slab, most of all where its atom is bonded to the surface. A bond here is a distance within about 0.4 Å of the sum of two covalent radii.", "scale": "", "known_errors": "Our lab check was on OH, water and small molecules on oxides, half of them on TiO₂. r²SCAN missed 14 measured shifts between two lines of one element in one sample by 0.30 eV on average, or 11% of their mean size (HSE06 by 0.31 eV and PBEsol by 0.29 eV), and by 1.1 at most, and had the right sign in 14 of the 14 of 0.2 eV or more. It missed 4 distances between lines of unlike elements by 0.34 eV on average, or 0.16% (HSE06 by 0.26 eV and PBEsol by 0.53 eV), and by 0.5 at most. That met our own marks. It had no case like this one, with such a species on this sort of substrate, so these values' errors may be larger. A transition metal's own line in a compound is less sure: r²SCAN missed 6 measured shifts of Ti, Cr, Fe and Co between gases by 0.45 eV on average, or 18% (HSE06 by 0.30 eV). The scale of Mo and Hf is set in a metallic crystal, and carries over to other materials less well. On such scales r²SCAN's binding energies of gases were off from measurements by -0.1 to +0.1 eV for Sn, -1.2 to -0.3 eV for Ti, -1.1 to -0.3 eV for Cr, +0.3 to +0.4 eV for Fe and +0.2 to +0.9 eV for Co (at most 0.3%), and no other element was tested. A distance between such a line and another element's has that error too, and shifts between like compounds should be surer. On the molecules by which we chose the PAW files, r²SCAN's shifts differed on average from those of all-electron PySCF, whose whole core relaxes, by 0.17 eV for Mo (3%; 4 molecules; 0.04 eV in the final-state part alone), 0.03 eV for O (2%; 8 molecules; 0.05 eV in the final-state part alone), 0.09 eV for Cl (3%; 7 molecules; 0.03 eV in the final-state part alone), 0.04 eV for N (1%; 8 molecules; 0.02 eV in the final-state part alone) and 0.04 eV for Hf (2%; 3 molecules; 0.25 eV in the final-state part alone). In tests on a few insulators and semiconductors, a line moved by 0.03 eV on average and 0.16 at most with the holes twice as far apart, at the same coverage (21 holes, in PBEsol); by 0.03 eV on average and 0.10 at most with a thicker slab (9 holes, in PBEsol); by 0.01 eV on average and 0.08 at most with a finer k-mesh (15 holes, in PBEsol); by 0.03 eV on average and 0.13 at most with a cutoff of 600 eV and exact projectors (9 holes, in r²SCAN). Between our thin slabs of one compound, the distance of the substrate's own lines from each other varies by up to about 0.4 eV (0.7 in SrTiO₃). No shift of a surface species from a free molecule was checked against measurements, and such a one also has the error of the face's vacuum level. The lines are for this coverage, and include the field of the species in the other cells. In three PBEsol tests outside metals, a quarter of the coverage moved a line by 0.14 to 0.37 eV, or 14 to 27% of the species' change to the vacuum level. A line also depends on its structure: bonds 0.02 Å shorter moved one molecule's Hf 4f by 0.22 eV.", "substrate": {"about": "Its own lines are of a hole on one atom near the clean slab's middle, which is only 5 Å under its outermost atoms, moved by their initial-state shifts to the mean of that element's atoms there.", "binding_energy_eV": {"Hf 4f7/2": {"r²SCAN": 20.8, "HSE06": 20.77, "PBEsol": 20.41}, "O 1s": {"r²SCAN": 534.71, "HSE06": 534.7, "PBEsol": 534.81}}, "standard_deviation_of_those_atoms'_levels_in_r²SCAN_eV": {"Hf": 0.02, "O": 0.16}, "electronic_permittivity_in_the_slab's_middle_in_r²SCAN": 4.3, "change_of_the_vacuum_level_from_the_clean_face's_in_r²SCAN_eV": 1.05}, "lines": [{"line": "Mo 3d5/2", "atom": "Mo1", "which_is": "Mo in ClMoO2, bonded to 2 O and Cl, and to N and O of the surface", "atoms_like_it_with_itself": 1, "bond_lengths_ang": {"O": [1.68, 1.77], "Cl": [2.31], "surface N": [1.96], "surface O": [2.12]}, "height_over_the_clean_face's_outermost_heavy_atom_ang": 1.2, "doubt": "Its energy was slow to settle, probably as electrons drifted into a level that the hole pulls down. So every functional's value may include some or all of that transfer, and a measured line may be split, or lie higher. The functionals differ by over 1 eV, which is far more than usual.", "binding_energy_eV": {"r²SCAN": 236.48, "HSE06": 237.26, "PBEsol": 235.98}, "shifts": [{"from": "free MoO2Cl2's Mo bonded to 2 O and 2 Cl", "eV": {"r²SCAN": -3.14, "HSE06": -3.01, "PBEsol": -3.16}, "initial-state_part_in_r²SCAN_eV": -1.32, "final-state_part_in_r²SCAN_eV": -1.82}], "in_r²SCAN": {"bader_charge_without_and_with_the_hole_e": [2.54, 2.21], "species'_gain_of_bader_electrons_with_the_hole": 0.63, "correction_for_the_hole's_images_already_included_eV": 3.3}}, {"line": "O 1s", "atom": "O2", "which_is": "O in ClMoO2, bonded to Mo, and to Hf of the surface", "atoms_like_it_with_itself": 1, "bond_lengths_ang": {"Mo": [1.77], "surface Hf": [2.2]}, "height_over_the_clean_face's_outermost_heavy_atom_ang": 0.7, "binding_energy_eV": {"r²SCAN": 534.84, "HSE06": 534.89, "PBEsol": 534.94}, "shifts": [{"from": "the substrate's own line", "eV": {"r²SCAN": 0.13, "HSE06": 0.2, "PBEsol": 0.13}, "initial-state_part_in_r²SCAN_eV": 0.42, "final-state_part_in_r²SCAN_eV": -0.29}, {"from": "free MoO2Cl2's O bonded to Mo", "eV": {"r²SCAN": -3.55, "HSE06": -3.55, "PBEsol": -3.52}, "initial-state_part_in_r²SCAN_eV": -2.09, "final-state_part_in_r²SCAN_eV": -1.46}], "in_r²SCAN": {"bader_charge_without_and_with_the_hole_e": [-0.99, -0.66], "species'_gain_of_bader_electrons_with_the_hole": 0.39, "correction_for_the_hole's_images_already_included_eV": 3.3}}, {"line": "Cl 2p3/2", "atom": "Cl3", "which_is": "Cl in ClMoO2, bonded to Mo", "atoms_like_it_with_itself": 1, "bond_lengths_ang": {"Mo": [2.31]}, "height_over_the_clean_face's_outermost_heavy_atom_ang": 2.3, "binding_energy_eV": {"r²SCAN": 203.18, "HSE06": 203.24, "PBEsol": 203.19}, "shifts": [{"from": "free MoO2Cl2's Cl bonded to Mo", "eV": {"r²SCAN": -3.37, "HSE06": -3.35, "PBEsol": -3.38}, "initial-state_part_in_r²SCAN_eV": -2.08, "final-state_part_in_r²SCAN_eV": -1.29}], "in_r²SCAN": {"bader_charge_without_and_with_the_hole_e": [-0.55, 0.1], "species'_gain_of_bader_electrons_with_the_hole": 0.29, "correction_for_the_hole's_images_already_included_eV": 3.5}}, {"line": "O 1s", "atom": "O4", "which_is": "O in ClMoO2, bonded to Mo", "atoms_like_it_with_itself": 1, "bond_lengths_ang": {"Mo": [1.68]}, "height_over_the_clean_face's_outermost_heavy_atom_ang": 2.4, "binding_energy_eV": {"r²SCAN": 535.34, "HSE06": 535.45, "PBEsol": 535.38}, "shifts": [{"from": "the substrate's own line", "eV": {"r²SCAN": 0.63, "HSE06": 0.76, "PBEsol": 0.57}, "initial-state_part_in_r²SCAN_eV": 0.95, "final-state_part_in_r²SCAN_eV": -0.32}, {"from": "free MoO2Cl2's O bonded to Mo", "eV": {"r²SCAN": -3.05, "HSE06": -2.99, "PBEsol": -3.08}, "initial-state_part_in_r²SCAN_eV": -1.55, "final-state_part_in_r²SCAN_eV": -1.5}], "in_r²SCAN": {"bader_charge_without_and_with_the_hole_e": [-0.79, -0.51], "species'_gain_of_bader_electrons_with_the_hole": 0.4, "correction_for_the_hole's_images_already_included_eV": 3.38}}, {"line": "N 1s", "atom": "N5", "which_is": "surface N bonded to H and 2 Hf, and to Mo of the species", "atoms_like_it_with_itself": 1, "bond_lengths_ang": {"H": [1.02], "Hf": [2.29, 2.34], "species Mo": [1.96]}, "height_over_the_clean_face's_outermost_heavy_atom_ang": 0.1, "binding_energy_eV": {"r²SCAN": 401.62, "HSE06": 401.74, "PBEsol": 401.74}, "in_r²SCAN": {"bader_charge_without_and_with_the_hole_e": [-1.4, -1.29], "correction_for_the_hole's_images_already_included_eV": 3.24}}, {"line": "Hf 4f7/2", "atom": "Hf6", "which_is": "surface Hf bonded to 5 O and N, and to O of the species", "atoms_like_it_with_itself": 1, "bond_lengths_ang": {"O": [2.07, 2.09, 2.11, 2.11, 2.24], "N": [2.22], "species O": [2.2]}, "height_over_the_clean_face's_outermost_heavy_atom_ang": -1.2, "binding_energy_eV": {"r²SCAN": 20.73, "HSE06": 20.71, "PBEsol": 20.34}, "shifts": [{"from": "the substrate's own line", "eV": {"r²SCAN": -0.07, "HSE06": -0.06, "PBEsol": -0.07}, "initial-state_part_in_r²SCAN_eV": -0.17, "final-state_part_in_r²SCAN_eV": 0.1}], "in_r²SCAN": {"bader_charge_without_and_with_the_hole_e": [2.63, 2.77], "correction_for_the_hole's_images_already_included_eV": 3.07}}, {"line": "O 1s", "atom": "O7", "which_is": "surface O bonded to 2 Hf, and to Mo of the species", "atoms_like_it_with_itself": 1, "bond_lengths_ang": {"Hf": [2.06, 2.09], "species Mo": [2.12]}, "hydrogen_bonds": ["accepted from O, 1.85 Å from the H"], "height_over_the_clean_face's_outermost_heavy_atom_ang": -0.3, "binding_energy_eV": {"r²SCAN": 534.82, "HSE06": 534.85, "PBEsol": 534.96}, "shifts": [{"from": "the substrate's own line", "eV": {"r²SCAN": 0.11, "HSE06": 0.16, "PBEsol": 0.15}, "initial-state_part_in_r²SCAN_eV": 0.14, "final-state_part_in_r²SCAN_eV": -0.03}], "in_r²SCAN": {"bader_charge_without_and_with_the_hole_e": [-1.26, -0.79], "correction_for_the_hole's_images_already_included_eV": 3.15}}], "agreement_of_the_functionals": {"shifts_whose_sign_they_agree_on": 7, "shifts_whose_sign_they_disagree_on": 0, "other_shifts_within_0.1_eV_of_zero_in_one_or_more": 1, "their_mean_span": "0.08 eV, or 4% of the shifts' mean size"}, "clean_face's_top_atoms'_binding_energies_in_r²SCAN_eV": ["N bonded to 2 H and 2 Hf, 0.0 Å deep: 402.16", "Hf bonded to 5 O and N, 1.3 Å deep: 20.60", "O bonded to H and 2 Hf, 0.9 Å deep: 535.74", "Hf bonded to 6 O and N, 1.6 Å deep: 20.81", "O bonded to 2 Hf, 0.4 Å deep: 534.07", "O bonded to 3 Hf, 1.8 Å deep: 534.58", "O bonded to 4 Hf, 2.9 Å deep: 535.05"], "structure": {"about": "In Å, with z along the outward normal. The atoms with lines are numbered, and the rest of the species and the slab's nearest atoms follow.", "cell_ang": [[10.179, 0.0, 0.0], [0.0, 10.368, 0.0], [0.0, 0.0, 24.0]], "atoms": ["Mo1 0.00 0.00 0.00", "O2 1.05 -1.36 -0.45", "Cl3 1.57 1.24 1.17", "O4 -1.10 -0.36 1.22", "N5 -0.55 1.51 -1.12", "Hf6 0.36 -2.07 -2.42", "O7 -1.15 -0.94 -1.52", "H -1.10 2.09 -0.48", "H -2.34 -2.35 -1.66", "Hf -1.82 0.51 -2.82", "O 1.53 -0.48 -3.05", "O -0.21 -3.55 -3.80", "O 2.21 -3.07 -2.17", "N -0.53 -3.68 -1.17", "O -0.75 -1.03 -4.06", "Hf 0.33 3.09 -2.53", "H -2.31 2.91 -1.82", "H 2.76 -2.39 -1.72", "O -2.93 2.18 -2.10", "O -1.11 4.08 -1.61", "H -1.00 -3.38 -0.33", "O -0.27 1.64 -3.84", "H 0.19 -4.33 -0.86", "O -2.92 -3.02 -2.07", "O -3.57 -0.48 -3.01", "O 2.16 2.13 -2.06", "H 4.09 1.80 -0.38", "O 3.98 -1.07 -1.62", "Hf 0.85 0.08 -5.01", "Hf -1.75 -4.73 -2.75", "Hf -1.37 -2.53 -5.44"]}, "run_times": ["the ground state of a slab in VASP, in PBEsol and then r²SCAN and then HSE06, with its answer to a field (131 atoms): 2,350 s on 16 vCPUs (AMD EPYC).", "a core hole of a slab in VASP, in PBEsol and then r²SCAN and then HSE06, 7 runs (131 atoms): 1,158 to 1,971 s each on 16 vCPUs (AMD EPYC, Intel Xeon)."]}